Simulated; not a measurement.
{"formula": "Li3FeH7", "space_group": "Cm", "property": "Mössbauer parameters", "of": {"nucleus": "57Fe"}, "method": {"name": "r²SCAN", "program": "dft", "known_error": "In our tests its isomer shifts missed 37 measured ones by 0.07 mm/s on average, and its splittings were typically a quarter off, but far more in FeSi, FeP and FeSe and where d orbitals are nearly degenerate."}, "notes": ["The parameters are for atoms at rest. Velocities are for the γ ray of 14.41 keV. The splitting has the sign of eQVzz, for the excited level's tabulated quadrupole moment Q of +160 mb (Stone, IAEA, INDC(NDS)-0833, 2021).", "The isomer shift is against α-iron, at room temperature, from the density at the nucleus by a straight line that is fitted to the measured shifts of 37 sites.", "The remaining notes are on the crystal's structure and ground state.", "The gap in r²SCAN is typically 20 to 30% too narrow, by our tests.", "r²SCAN puts the magnetic metals Cr, Fe and Co too low in energy beside many of their compounds, so this crystal's energy above the hull may be too high."], "values": {"sites": {"Fe": {"isomer_shift_mm_per_s": -0.13, "quadrupole_splitting_mm_per_s": -1.4, "Vzz_1e21_V_per_m2": -8.4, "asymmetry": 0.06, "Vzz_axis": "towards a neighbouring H"}}}, "structure": {"cell": {"a": 6.607, "b": 6.784, "c": 4.647, "beta": 134.02}, "sites": [["Li", "2a", 0, 0, 0], ["Li", "4b", 0.0214, 0.271, 0.5045], ["Fe", "2a", 0.5148, 0, 0.9835], ["H", "2a", 0.2419, 0, 0.8907], ["H", "2a", 0.3301, 0, 0.5233], ["H", "2a", 0.699, 0, 0.4468], ["H", "4b", 0.2293, 0.3769, 0.0419], ["H", "4b", 0.4463, 0.2164, 0.9649]], "relaxed_in": "r²SCAN", "starting_structure": "a calculated one from the Alexandria database"}, "ground_state": {"method": "r²SCAN", "program": "dft", "energy_above_hull_meV_per_atom": 44, "magnetic_order": "none"}, "notes_on_the_results": {"notes": ["By Löwdin's projections, Fe's d orbitals hold 7.15 electrons, and dxy + dx²−y² − (dxz + dyz)/2 − dz² is −0.42, with z along the axis of Vzz. These counts move charge from anions to cations, so they compare only between sites with like neighbours, and to about 0.03 electron. A positive imbalance makes Vzz more positive, but uneven p orbitals, which aren't counted, often outweigh it."]}, "run_times": {"this_property": ["r²SCAN single point with electric field gradients (11 atoms, 8×8×8 k-mesh): 17 s on 4 vCPUs (Intel Xeon).", "r²SCAN single point (11 atoms, 8×8×8 k-mesh): 17 s on 4 vCPUs (Intel Xeon).", "Together these used 2.3 vCPU-minutes."]}}